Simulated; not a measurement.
{"formula": "LiScNiSi", "space_group": "F-43m", "property": "refractive index and optical absorption", "method": {"name": "r²SCAN by independent particles, moved to HSE06's gap, without excitons, local fields, phonons or spin–orbit coupling", "program": "dft", "known_error": "In our tests on 54 crystals with direct gaps over 1.2 eV, it missed the refractive index measured below the gap by 3% on average, while Abbe numbers were about a quarter too high, and absorption near the edge was often only half the measured."}, "notes": ["The onsets share the error of HSE06's gap. In our tests on eight compounds of Cr, Fe, Co or Ni without moments, HSE06's gap was always wider than the measured one, by 0.5 to 2.3 eV, about as much as it lay above plain r²SCAN's.", "Coordinates of k are in the reciprocal axes of the conventional cell.", "The remaining notes are on the crystal's structure and ground state.", "In an intermetallic compound, boride, carbide or silicide of a transition metal, the gap in r²SCAN can be too wide as well as too narrow."], "caution": "Some of these results are doubtful; see the notes after them.", "values": {"refractive_index_at_long_wavelengths": 4.23, "electronic_permittivity": 17.9, "refractive_index_at_589_nm": 4.66, "abbe_number": null, "onset_of_direct_absorption_at_1_per_μm_eV": 1.35, "onset_above_band_gap_eV": 0.4, "onset_of_direct_absorption_at_10_per_μm_eV": 1.4, "direct_absorption_at_589_nm_per_μm": 34, "efficiency_of_an_ideal_solar_cell_0.5_μm_thick_by_direct_absorption_percent": 20.8}, "structure": {"cell": {"a": 5.938}, "sites": [["Li", "4a", 0, 0, 0], ["Sc", "4c", 0.25, 0.25, 0.25], ["Ni", "4b", 0.5, 0.5, 0.5], ["Si", "4d", 0.75, 0.75, 0.75]], "relaxed_in": "r²SCAN", "starting_structure": "a calculated one from the Open Quantum Materials Database"}, "ground_state": {"method": "r²SCAN", "program": "dft", "energy_above_hull_meV_per_atom": 26, "magnetic_order": "none"}, "notes_on_the_results": {"notes": ["Every transition is moved up by 0.19 eV, which makes the least direct gap 1.35 eV, as in HSE06. The band gap in HSE06 is 0.95 eV, and without phonons nothing is absorbed between the two.", "The transition across r²SCAN's least direct gap, at a point near k = (0.27, 0.27, 0), is allowed: its Kane energy 2|p|²/m is 1.88 eV, as a mean over polarisations.", "Up to 8 eV, the mean ε₂, smoothed by 0.1 eV, has 5 peaks, of which the lowest in energy and the most prominent are 16 at 1.6 eV, 22 at 2.5 eV, 18 at 3.8 eV and 18 at 4.8 eV.", "Light of 589 nm lies above the direct gap, so the index there is the real part of a complex one, which we haven't tested and which can change fast with the wavelength. The index doesn't rise from 656 nm to 486, where it is 4.71 and 4.21, so it has no Abbe number.", "Sunlight (AM1.5G) offers 50.8 mA/cm² above the band gap of 0.95 eV, of which a film 500 nm thick on a mirror, with no reflection at its front, absorbs 34.5 by direct transitions. With only the radiative loss of a perfect absorber with that gap, a film's efficiency would be 20.8%. With so indirect a gap a real film also absorbs with a phonon's help, as silicon does, and could be far more efficient."]}, "run_times": {"this_property": ["HSE06 single point with band energies (4 atoms, 7×7×7 k-mesh, bands at 3 k-points): 12 s on 16 vCPUs (Intel Xeon).", "r²SCAN single point with independent-particle optics (4 atoms, 9×9×9 k-mesh, 41 bands, k·p interpolation between the k-points): 18 s on 4 vCPUs (Intel Xeon).", "r²SCAN single point with independent-particle optics (4 atoms, 9×9×9 k-mesh, 1 k-point for the optics, 16 empty bands): 6 s on 4 vCPUs (Intel Xeon).", "Together these used 4.8 vCPU-minutes."]}}